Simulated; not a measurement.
{"material": "amorphous Sb₃₇Ge₁₀Te₅₃", "family": "selector and phase-change alloys", "design": {"base": "Te", "second": "Sb", "second_percent": 37, "third": "Ge", "third_percent": 10, "fourth": null, "fourth_percent": 0}, "nominal_atomic_percent": {"Ge": 10.0, "Sb": 37.0, "Te": 53.0}, "method": "A learned potential (a NEP) cooled 6 melts of about 100 atoms (starting temperature 1200 K) at 0.7 to 6.3 K/ps, under 0.3 GPa, and another, PET-MAD, annealed them. r²SCAN+rVV10 then relaxed each glass's atoms and volume at 0 K. The melts were cooled under a load, which was chosen to bring six trial glasses near their measured densities. So fast a quench leaves more disorder than a real glass has, and the composition may really crystallise or unmix. The cells were relaxed in r²SCAN+rVV10 at one k-point, without spin, first by VASP and then more tightly by our DFT code, which moved a cell's atoms by up to 0.82 Å. The density, the neighbours, the spectrum and HSE06's levels are our DFT code's, of the cells as it left them. The moduli, the formation energy and any dielectric constant are VASP's, of the cells as VASP had left them. A cell counts as relaxed if no force is over 0.15 eV/Å. A learned potential proposes how the ions follow a strain or a field, and directions in which it slides are pinned. That can leave one cell's modulus a fifth too high. The moduli are Voigt's averages, an upper bound. Neighbours are counted within 0.4 Å of the sum of their covalent radii but not across four-membered rings, and their means are over the atoms. The mean bond length averages each kind of bond's median. The formation energy is from the elements' crystals and molecules, whose runs had their own cutoff and k-meshes, with no correction. The electrons' responses are plain r²SCAN's. The spectrum is our DFT code's, of independent electrons on a 2×2×2 mesh, with the empty bands raised by HSE06's shift. Tauc's line is fitted where α is 100,000 to 400,000 per cm. The index is at 1550 nm, from that spectrum alone. The index leaves out the defects' absorption, below the Tauc gap or under 0.25 eV in r²SCAN. A nearly gapless cell's index can be a fifth from the others'. The gap between a cell's HSE06 levels is left out where its gap at Γ in r²SCAN+rVV10 is under 0.25 eV, as such a cell may have a lower state with spin. In plain r²SCAN the mean gap of the cells whose HSE06 gaps are given is 0.55 eV at Γ, but 0.35 eV on the spectrum's mesh, so a gap at Γ can overstate a cell's band gap.", "check_against_measurements": {"summary": "Against measurements on chalcogenide films and glasses, this method's mean error, and its root-mean-square error in a change, were: density 3% low and 4% (32 cases, and 1 with no value); Young's modulus 14% low and 20% (32 cases); index 7% high and 11% (18 cases); dielectric constant κ 4% high and 24% (8 cases, and 2 with no value); Tauc gap 22% low and 29% (27 cases). Over amorphous materials of all sorts, they were 1% high and 2% for 50 bond lengths, and 1% high and 13% for 53 coordination numbers. Between like materials the Tauc gap did no better than predicting no change. There were too few cases to judge dielectric constant κ. No formation energy or thermal conductivity was compared. The check didn't have our DFT code's relaxation, spectra and levels, so the errors with those are untested.", "properties": {"density": {"bar": "met", "least_change_taken_as_resolved": "10%"}, "Young's modulus": {"bar": "missed, with an error in a change of 20%, against a bar of 13% and 44% for predicting no change", "least_change_taken_as_resolved": "22%"}, "refractive index": {"bar": "missed, with an error in a change of 11%, against a bar of 3.5% and 22% for predicting no change", "least_change_taken_as_resolved": "13%"}, "mean bond length": {"bar": "missed, with an error in a change of 2.7% among films, against a bar of 2% and 22% for predicting no change", "least_change_taken_as_resolved": "4%"}, "mean coordination number": {"bar": "missed, with an error in a change of 13% (15% among films), against a bar of 10% and 69% for predicting no change", "least_change_taken_as_resolved": "17%"}}, "failed": {"Tauc gap, between like materials": "an error in a change of 29%, against a bar of 9% and 24% for predicting no change"}}, "density_g_per_cm3": {"mean": 5.808, "standard_error": 0.034, "cells": 6}, "youngs_modulus_gpa": null, "refractive_index": {"mean": 5.036, "standard_error": 0.089, "cells": 6}, "tauc_gap_ev": {"mean": 0.628, "standard_error": 0.039, "cells": 6}, "mean_coordination": {"mean": 2.73, "standard_error": 0.035, "cells": 6}, "mean_bond_length_angstrom": {"mean": 2.844, "standard_error": 0.007, "cells": 6}, "formation_energy_ev_per_atom": {"mean": 0.025, "standard_error": 0.001, "cells": 6}, "reuss_lower_bound_on_youngs_modulus_gpa": null, "neighbours": {"Ge": {"Ge": {"number": 0.167, "median_distance_angstrom": 2.521}, "Sb": {"number": 0.5, "median_distance_angstrom": 2.717}, "Te": {"number": 2.817, "median_distance_angstrom": 2.73}}, "Sb": {"Ge": {"number": 0.135, "median_distance_angstrom": 2.717}, "Sb": {"number": 0.649, "median_distance_angstrom": 2.919}, "Te": {"number": 2.41, "median_distance_angstrom": 2.88}}, "Te": {"Ge": {"number": 0.531, "median_distance_angstrom": 2.73}, "Sb": {"number": 1.682, "median_distance_angstrom": 2.88}, "Te": {"number": 0.05, "median_distance_angstrom": 2.827}}}, "spectrum": {"note": "Near and below the gap it includes the defect states that so fast a quench leaves. There one cell's transition can dominate, and so coarse a mesh can exaggerate it.", "photon_energy_ev": [0.1, 0.6, 1.1, 1.6, 2.1, 2.6, 3.1, 3.6], "epsilon_2": [0.0, 3.256, 9.691, 18.166, 22.707, 22.432, 19.593, 15.623]}, "each_cells_hse06_gap_between_levels_at_gamma_ev": [0.759, null, 0.562, 1.042, 0.859, 0.606], "hse06_shift_of_the_spectrum_ev": 0.247, "each_cells_refractive_index": [4.993, 5.118, 5.275, 4.638, 5.146, 5.059], "notes_on_the_results": {"why_null": "Values of youngs_modulus_gpa and reuss_lower_bound_on_youngs_modulus_gpa that aren't known to be sound are left out.", "remarks": ["5 of the 6 melts showed Bragg peaks at first, and ended amorphous only when cooled again, faster.", "Cell 1 gave no response to a field. The electrons didn't reach self-consistency.", "Cell 2 gave no response to a field. As VASP had left it, its gap in r²SCAN is under 0.25 eV, which is too narrow for a finite field.", "Cell 3 gave no response to a field. As VASP had left it, its gap in r²SCAN is under 0.25 eV, which is too narrow for a finite field.", "Cell 4 gave no response to a field. The electrons didn't reach self-consistency.", "HSE06's highest filled and lowest empty levels at Γ may be a defect's.", "HSE06's shift is how much further apart it puts the six levels on each side of the gap, on average, than r²SCAN does.", "Tauc's line is fitted to the cells' mean r²SCAN spectrum of independent electrons, raised by HSE06's shift, where α is 100,000 to 400,000 cm⁻¹.", "The cells that have a spectrum have a mean density of 5.808 g/cm³.", "These cells' mean spectrum absorbs at the index's wavelength (α is about 40,000 cm⁻¹), so that figure is the real part."]}, "run_times": ["melt and quench on a learned NEP in LAMMPS, and an anneal on PET-MAD-S 1.6, 6 runs (98 to 102 atoms): 1,054 to 1,480 s each on 4 vCPUs (AMD EPYC).", "r²SCAN+rVV10 relaxation in our DFT code, 6 runs (98 to 102 atoms): 69 to 204 s each on 8 vCPUs (AMD EPYC).", "r²SCAN optical spectrum and HSE06 levels in our DFT code, 6 runs (98 to 102 atoms): 105 to 348 s each on 16 vCPUs (AMD EPYC)."]}